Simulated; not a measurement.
{"formula": "La3V2N6", "space_group": "I4/mmm", "property": "phonon-limited electrical resistivity", "method": {"name": "Harmonic phonons and their coupling to the electrons by linear response in r²SCAN, without spin–orbit coupling, and then the Boltzmann equation, whose result our own script scales to the converged plasma energy", "program": "dft", "known_error": "In our tests it gave 0.35 to 1.6 times the measured resistivities of 37 compounds, and typically 0.85 times."}, "notes": ["The mesh of phonons stands for a supercell 12 Å wide. The electrons' smearing of 0.4 eV, with which the phonons were calculated, can hide a weak charge-density wave. For the sums over the Fermi surface, the phonons and their coupling were interpolated onto a much denser mesh.", "The resistivity that is given without an axis is the inverse of the conductivity's mean over directions, the mean free path is a mean too, and the plasma energy a root mean square.", "In our tests on 20 superconductors, λ in r²SCAN was typically 1.5 times the value inferred from experiment."], "caution": "Some of these results are doubtful; see the notes after them.", "structure": {"cell": {"a": 3.898, "c": 20.021}, "sites": [["La", "2a", 0, 0, 0], ["La", "4e", 0, 0, 0.1774], ["V", "4e", 0, 0, 0.3964], ["N", "4e", 0, 0, 0.3071], ["N", "8g", 0, 0.5, 0.0872]], "relaxed_in": "r²SCAN", "starting_structure": "a measured one from the Crystallography Open Database"}, "values": {"resistivity_300K_microohm_cm": 73, "resistivity_by_axis_300K_microohm_cm": {"a": 50, "c": 1000}, "resistivity_rise_300K_percent_per_K": 0.44, "resistivity_77K_microohm_cm": 6.4, "resistivity_of_8nm_wire_along_best_of_three_axes_300K_microohm_cm": 64, "current_weighted_mean_free_path_300K_nm": 4.8, "drude_lifetime_300K_fs": 10, "electronic_thermal_conductivity_by_wiedemann_franz_300K_W_per_m_K": 10, "plasma_energy_eV": 2.6, "plasma_energy_by_axis_eV": {"a": 3.1, "c": 0.69}, "root_mean_square_fermi_speed_1e6_m_per_s": 0.33, "states_of_both_spins_at_fermi_level_per_eV_per_atom": 0.32, "electron_phonon_coupling_lambda": 0.51, "transport_electron_phonon_coupling": 0.65, "phonon_energy_below_which_half_of_the_transport_coupling_lies_meV": 33, "phonon_energy_below_which_half_of_the_resistivity_at_77K_lies_meV": 16}, "ground_state": {"method": "r²SCAN", "program": "dft", "energy_above_hull_meV_per_atom": 0, "magnetic_order": "none"}, "notes_on_the_results": {"notes": ["The density of states is averaged over much less than 0.1 eV, and a mean over that range differs from it.", "In μΩ cm, the resistivity is 1207 times the transport coupling, λ_tr, over the square of the plasma energy in eV, times 0.84 for how fully 300 K excites the phonons, and times 0.75 for the rest: the current favours the states that scatter least, and the bands change within kT of the Fermi level. The rise with temperature and the value at 77 K are by Ziman's formula, which at 77 K lay 10 to 80% above the full Boltzmann equation in our tests.", "The wire is a square one along a, the best of three directions at right angles, whose walls scatter every electron diffusely. Wires in other directions may differ: in our two tests on cubic metals, they gave up to 7% more in NiAl, and about twice as much in ReO₃.", "The mean free path isn't scaled to the converged plasma energy, and its convergence with the mesh for the Fermi surface wasn't checked. With an eighth of the points on the mesh for the Fermi surface, the resistivity comes out 1% higher, and changes by up to 11% along single directions, and the wire's differs by 14%. That is usually mostly the coarser mesh's own error, and no error bar. The density of states on the mesh for the Fermi surface is 5% above the converged one, so λ is probably about as much too high. The figure that is given for the states at the Fermi level is the converged one, and not the mesh's. The phonons' own mesh wasn't refined. The phonons were calculated directly at none of the wavevectors that would double the primitive cell, so an instability there could be missed.", "The Fermi level lies on a narrow peak, where the density of states is 30% above its mean over about 0.2 eV either way. The smeared phonons don't feel that peak, and scattering would wash it out, so λ may be too high."]}, "run_times": {"this_property": ["r²SCAN single point, 2 runs (11 atoms): 7 s (64 k-points) and 20 s (675 k-points) on 4 vCPUs (AMD EPYC).", "r²SCAN relaxation (11 atoms, 256 k-points, 3 steps): 6 s on 16 vCPUs (AMD EPYC).", "r²SCAN DFPT electron–phonon coupling with its ground state, Boltzmann resistivity and Eliashberg equations (11 atoms, 243 k-points, 9-point q-mesh, 4,608-point fine k- and q-mesh): 62 min on 60 vCPUs (Intel Xeon).", "Together these used 62 vCPU-hours."]}}